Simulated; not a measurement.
{"formula": "Rb2Ag4S3", "space_group": "C2/m", "property": "effective masses", "method": {"name": "r²SCAN without spin–orbit coupling or phonons, as the bare bands' conductivity masses, averaged over each edge's carriers at 300 K", "program": "The DFT code and BoltzTraP2 26.3.1"}, "notes": ["A carrier's mass is the harmonic mean over directions.", "The distance to the next band is the least at one k-point, among the states within 0.1 eV of the edge.", "The remaining notes are on the crystal's structure and ground state.", "r²SCAN puts Cu's and Ag's filled d levels too high, so such a compound's gap is typically 0.6 to 1.1 eV too narrow, and can close."], "caution": "Some of these results are doubtful; see the notes after them.", "structure": {"cell": {"a": 18.093, "b": 4.3, "c": 11.851, "beta": 108.39}, "sites": [["Rb", "4i", 0.1688, 0, 0.3407], ["Rb", "4i", 0.3113, 0, 0.1581], ["Ag", "4i", 0.0841, 0, 0.5833], ["Ag", "4i", 0.0873, 0, 0.0079], ["Ag", "4i", 0.4813, 0, 0.8688], ["Ag", "4i", 0.4882, 0, 0.6258], ["S", "4i", 0.0324, 0, 0.7742], ["S", "4i", 0.347, 0, 0.8929], ["S", "4i", 0.3614, 0, 0.4596]], "relaxed_in": "r²SCAN", "starting_structure": "a calculated one from the Materials Project"}, "values": {"electron_mass_mₑ": 0.33, "electron_masses_by_direction_mₑ": {"along b": 0.23, "at 22° from c": 0.39, "at 2° from [101]": 0.48}, "electron_density_of_states_mass_mₑ": 0.32, "effective_density_of_conduction_states_at_300_K_per_cm3": 4.5e+18, "conduction_bottom_at": "Γ", "distance_to_the_next_conduction_band_eV": 0.99, "hole_mass_mₑ": 0.47, "hole_masses_by_direction_mₑ": {"along b": 0.18, "along c": 1.3, "normal to the bc plane": 9.6}, "hole_density_of_states_mass_mₑ": 1.0, "effective_density_of_valence_states_at_300_K_per_cm3": 2.5e+19, "valence_top_at": "Γ", "distance_to_the_next_valence_band_eV": 0.23}, "ground_state": {"method": "r²SCAN", "program": "dft", "energy_above_hull_meV_per_atom": 1, "magnetic_order": "none"}, "notes_on_the_results": {"notes": ["The gap of these bands, 0.44 eV, is well under HSE06's with spin–orbit coupling, 0.93, so a light band's mass is probably too light."], "on_the_method": {"known_error": "These bands' gap is far from HSE06's, which our tests don't cover, and a light band's mass can then be off by a factor of two or more."}}, "run_times": {"this_property": ["r²SCAN single point with band energies, 6 runs (18 atoms, 60 k-points): from 16 s (bands at 36 k-points) to 40 s (bands at 255 k-points) on 16 vCPUs (AMD EPYC), summing to 2.7 min.", "BoltzTraP2, band interpolation and Boltzmann transport (18 atoms, 4 bands, 630 irreducible k-points): 12 s on 4 vCPUs (Intel Xeon).", "Together these used 43 vCPU-minutes."]}}